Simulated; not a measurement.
{"fragment": "C2H6", "formula": "C2H6", "face": "tetragonal MoSi₂(110)", "about": "Part of a network of reactions for the thermal atomic layer deposition of MoSi2 on itself. The slab was cut from the crystal at rev-vdW-DF2's lattice (a = 3.215, c = 7.867 Å), and is 6.8 Å thick, with its lowest 50% of atoms held and Mo and Si outermost. In rev-vdW-DF2 its surface energy is 8% above that of the lowest face that was tried, (112), at chemical potentials midway between those of the film's equilibria with its two neighbouring solids. In rev-vdW-DF2's tests of this slab with Cl, CO and an adatom, a finer k-mesh than the energies' moved an energy of adsorption by up to 0.005 eV (0.2%), a wider cell (where the site was the same) by 0.007 eV (0.3%), and more held layers by 0.04 eV (2.1%), where the percentages are of those energies' mean size. The film is taken to be this form of the crystal, though it may grow in another, or be amorphous.", "method": "Plane-wave PAW DFT. rev-vdW-DF2 made the structures and vibrations, from starts that learned potentials proposed, and r²SCAN+rVV10, optB88-vdW and RPBE are single points on those structures. optB88-vdW is close kin to rev-vdW-DF2, so their agreement shows little, and RPBE has no dispersion, so it binds large fragments too weakly. A star marks what is adsorbed. Each fragment is alone in its cell on a clean face, where a film that grows is crowded and rough. Energies are electronic, with no zero-point energy unless they say so. The slab is Mo28Si56, with its lowest 42 atoms held, in a cell of 1.25 nm² by 25 Å, with a dipole correction. Its k-mesh is 2×2 shifted for structures and 3×3 for energies, which are extrapolated from a Gaussian smearing of 0.2 eV. Each energy had a search for lower electronic states. rev-vdW-DF2's also tested for a magnet, and the other methods have spin only where it found one. Free molecules and solids were relaxed in rev-vdW-DF2 too, in cells and meshes of their own, and each method has one cutoff for them and the slab. Atoms count as bonded within 1.22 times the sum of their covalent radii plus 0.1 Å, and hollows of different stacking aren't told apart. Wavenumbers are with the slab held still, so by the reduced mass the stretch of a bond to one of its atoms is too low, by up to about half where that atom is much the lighter.", "search": "The learned potential PET-MAD relaxed 40 starts, which were made by docking it at random sites. It then tried 16 changes to the lowest. Another learned potential relaxed 96 more starts. DFT relaxed 5 of the proposed structures.", "known_errors": ["Against 9 binding energies of H, O and small molecules on Ru, Rh and Ir, derived from measurements, the mean absolute error was 0.33 eV (29% of the mean size) in rev-vdW-DF2, 0.49 (43%) in r²SCAN+rVV10, 0.33 (29%) in optB88-vdW and 0.29 (25%) in RPBE. In rev-vdW-DF2, all of them were too strong. RPBE's error is mostly that of NH₃ and two alkanes, which it binds too weakly or not at all. In rev-vdW-DF2, 7 differences between them of over 0.2 eV (0.61 on average) were 25% off, and 100% had the right sign. So rev-vdW-DF2 missed our pass mark (0.2 eV and 25%, with differences under 50% off and 85% right in sign). Trends between faces are barely tested. No measured case had a halogen, a precursor or a large ligand, or was on Mo or a compound.", "A random 75 early fragments were searched again, about three times as hard and from another seed. In rev-vdW-DF2 that found a state over 0.1 eV lower (3% of a mean formation energy) in 6 of them, by at most 0.8 eV. The larger ones among them had had about 50 to 65 starts on PET-MAD, where later ones have 112."], "adsorption_energy_eV": {"reaction": "C2H6(g) → C2H6*", "rev-vdW-DF2": -0.37, "r²SCAN+rVV10": -0.41, "optB88-vdW": -0.4, "RPBE": 0.14, "range": "0.55 eV, 167% of their mean size (0.04 eV without RPBE)", "signs": "differ, but only by RPBE's"}, "formation_energy_eV": {"reaction": "2 CH4(g) → C2H6* + H2(g)", "rev-vdW-DF2": 0.35, "r²SCAN+rVV10": 0.4, "optB88-vdW": 0.31, "RPBE": 0.97, "range": "0.66 eV, 130% of their mean size (0.09 eV without RPBE)", "signs": "agree"}, "desorption": {"about": "Whole, by detailed balance with an ideal gas, assuming that every collision sticks with no barrier, on 15 sites a nm². It may react sooner. The adsorbate's atoms vibrate harmonically on a rigid slab, with imaginary modes and those under 50 cm⁻¹ raised to that, which understates the entropy of what is loosely bound.", "°C": [200, 300, 400], "rev-vdW-DF2_zero_point_change_on_adsorbing_eV": 0.01, "free_energy_of_adsorption_at_10_Pa_eV": {"rev-vdW-DF2": [0.65, 0.86, 1.06], "r²SCAN+rVV10": [0.62, 0.82, 1.02], "optB88-vdW": [0.62, 0.83, 1.03]}, "log10_rate_constant_per_s": {"rev-vdW-DF2": [11.1, 11.7, 12.0], "r²SCAN+rVV10": [10.7, 11.3, 11.7], "optB88-vdW": [10.8, 11.4, 11.8], "range": [0.4, 0.4, 0.3]}, "unbound_at_this_structure_or_too_weakly_bound_for_a_rate_in": ["RPBE"]}, "in_rev-vdW-DF2": {"bonded": "H to 1 Mo", "bonds_to_the_slab_Å": {"H6–Mo(s)": [2.14]}, "own_bonds_Å": {"C1–H2": 1.1, "C1–H3": 1.1, "C1–H4": 1.1, "C1–C5": 1.52, "C5–H6": 1.13, "C5–H7": 1.1, "C5–H8": 1.1}, "bader_charge_e": -0.02, "bader_charges_e": {"C1": 0.04, "H2": 0.0, "H3": -0.0, "H4": -0.01, "C5": 0.02, "H6": -0.09, "H7": 0.01, "H8": 0.01}, "work_function_eV": {"clean": 4.45, "with_it": 4.15}, "d_band_centre_of_the_bonded_atoms_when_clean_eV": -0.11, "largest_move_of_a_slab_atom_Å": 0.02, "wavenumbers_cm-1": "20 37 83 97 132 195 369 767 818 991 1132 1188 1292 1364 1413 1433 1443 1447 2649 2938 2971 2998 3009 3028", "structure_Å": "C1 0.00 0.00 3.66; H2 -0.30 0.38 4.65; H3 0.82 -0.72 3.81; H4 0.40 0.85 3.09; C5 -1.18 -0.64 2.95; H6 -0.82 -1.13 2.00; H7 -1.62 -1.48 3.52; H8 -1.98 0.08 2.74; Mo(s) -1.15 -0.78 -0.08"}, "run_times": ["a search for a fragment's poses with the learned potential PET-MAD (92 atoms): 241 s on 16 vCPUs (Intel Xeon).", "relaxations with a learned potential, and not DFT (92 atoms): 13 s on one shared H100.", "rev-vdW-DF2 relaxation of a slab, 6 runs (84 to 92 atoms): 23 to 811 s each on 16 vCPUs (AMD EPYC, Intel Xeon).", "rev-vdW-DF2 single point on a slab, with a search for lower electronic states, 3 runs (84 to 92 atoms): 23 to 313 s each on 16 vCPUs (AMD EPYC).", "r²SCAN+rVV10 single point on a slab, with a search for lower electronic states, 2 runs (84 to 92 atoms): 89 to 128 s each on 16 vCPUs (AMD EPYC).", "optB88-vdW single point on a slab, with a search for lower electronic states, 2 runs (84 to 92 atoms): 34 to 100 s each on 16 vCPUs (AMD EPYC, Intel Xeon).", "RPBE single point on a slab, with a search for lower electronic states, 2 runs (84 to 92 atoms): 37 to 72 s each on 16 vCPUs (AMD EPYC, Intel Xeon).", "rev-vdW-DF2 force constants of an adsorbate by finite differences in the DFT code, 2 runs (92 atoms): 371 to 511 s each on 16 vCPUs (AMD EPYC, Intel Xeon)."]}